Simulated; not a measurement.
{"formula": "Mn2Ni4Zn2C", "space_group": "I4/mmm", "property": "magnetocrystalline anisotropy and orbital moments", "method": {"name": "r²SCAN with spin–orbit coupling, in the projected form, by second variation, summed by tetrahedra", "program": "dft", "known_error": "On 20 ferromagnetic metals in our tests, given their measured structures and orders, it had the measured easy direction for 16 and the anisotropy constant within a factor of two for 10, but another order can reverse its sign. r²SCAN has no unique form for spins that can tilt. On 60 random magnets with small cells, in the DFT code but with smearing, older PAW data and coarser k-meshes, the spin–orbit part in its multicollinear form, which we trust less, differed from the projected form's by a median of 21%, and had the other sign for 6. In the projected form, second variation came within 10% of self-consistent runs for 56 of the 58 of those that had both."}, "notes": ["In the calculated order, spins are parallel out to 2.68 Å, and opposed in all of the Mn–Ni pairs at 2.73 Å and in none of the Mn–Mn pairs at 3.16 Å. The real crystal's pattern can be another.", "The anisotropy is for 0 K, and includes the dipolar energy. We haven't tested the orbital moments against measurements.", "The remaining notes are on the crystal's structure and ground state.", "r²SCAN can give a metal moments that are too large, or that the real one lacks, and can choose the wrong order."], "structure": {"cell": {"a": 5.366, "c": 7.08}, "sites": [["Mn", "4e", 0, 0, 0.2769], ["Ni", "8h", 0.2501, 0.2501, 0], ["Zn", "4d", 0, 0.5, 0.25], ["C", "2a", 0, 0, 0]], "relaxed_in": "r²SCAN", "starting_structure": "a calculated one from the Alexandria database"}, "values": {"anisotropy_constant_MJ_per_m3": -1.26, "anisotropy_energy_meV_per_magnetic_atom": -0.13, "easy_plane_at_right_angles_to": "c", "direction_is_clear_of_the_k_point_error": true, "orbital_moments_μB": {"spins along c": {"Mn": 0.016, "Ni": 0.024, "C": 0.007}, "spins along a": {"Mn": 0.012, "Ni": 0.025, "C": 0.0}}}, "ground_state": {"method": "r²SCAN", "program": "dft", "energy_above_hull_meV_per_atom": 83, "magnetic_order": "antiferromagnetic"}, "notes_on_the_results": {"notes": ["Spin–orbit coupling is added to the collinear state by second variation. In r²SCAN the spin moments within atomic spheres are Mn ±3.03, Ni ±0.54, C ±0.18 μB. The magnetic atoms are taken to be those of Mn and Ni.", "The spins lie in the plane at right angles to c. Along c they cost 0.134 meV per magnetic atom more, so K = −1.26 MJ/m³, to within about 0.01 from the k-points and how they are summed.", "In meV per magnetic atom, the energy along a less that along c is made of −0.136 from spin–orbit coupling in second variation with smearing, −0.003 from removing the smearing and +0.005 from the dipolar fields between the atoms (without a sample's shape). Half the change in each element's spin–orbit energy is Mn −0.081, Ni −0.047, Zn −0.010, C +0.001. That splits what two elements cause together equally between them, and would add up to the first part if second order were exact.", "Orbital moments are means over a site's atoms, projected on orthogonalised (Löwdin) atomic orbitals, in second variation, and positive where parallel to the atom's spin.", "The dipolar part is summed over the spin density of the run without spin–orbit coupling. It leaves out each atom's field on itself, taking an atom to be all the points that lie nearest to it. With touching spheres as the atoms, it would be +0.000 meV per magnetic atom, in place of +0.005.", "In its projected form, r²SCAN sees the spin density only along the direction that is being tested, so a tilt of the spins away from that direction has no exchange field.", "The finest k-mesh has 1,728 points. The directions' energies are summed on it by tetrahedra, which have no smearing but converge more slowly with the k-mesh. The density, the spin and orbital moments and the elements' shares have a Gaussian smearing of 0.1 eV. The PAW data and the cutoff, of 528 eV, are the defaults of the DFT code."]}, "run_times": {"this_property": ["r²SCAN single point (18 atoms, 216 k-points, spin-polarised): 29 s on 8 vCPUs (Intel Xeon).", "NumPy and SciPy, dipolar sum over the spin density: 11 s on 8 vCPUs (Intel Xeon).", "r²SCAN single point with force-theorem magnetic anisotropy, continued from the converged state (18 atoms, 216 k-points, 1,728-point k-mesh for the non-self-consistent bands, spin-polarised): 7.8 min on 8 vCPUs (Intel Xeon).", "Together these used 67 vCPU-minutes."]}}